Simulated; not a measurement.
{"formula": "Ca3Cr2Si3O12", "space_group": "Ia-3d", "property": "the elastic constants, and the bulk, shear and Young's moduli", "method": {"name": "small strains, starting from the crystal as relaxed in r²SCAN+D4", "program": "our DFT code", "run_in": "r²SCAN+D4", "as_run": ["Our DFT code strained the relaxed crystal, in r²SCAN+D4."], "in_general": "The cell is strained slightly along each independent direction, its atoms are relaxed, and the elastic constants are read from the stresses, in the ground state's own method and magnetic order. The moduli are Hill's means for a dense polycrystal at 0 K. They say how a perfect crystal gives at first, and nothing of when it yields or breaks. Our DFT code, VASP or ABINIT gives the forces and stresses, and our own scripts fit the constants to them. Outside our DFT code they also relax the atoms, and they correct VASP's stress for its cutoff."}, "notes": ["Our DFT code strained the relaxed crystal, in r²SCAN+D4."], "structure": {"cell": {"a": 11.972}, "sites": [["Ca", "24c", 0.125, 0, 0.25], ["Cr", "16a", 0, 0, 0], ["Si", "24d", 0.375, 0, 0.25], ["O", "96h", 0.0391, 0.0481, 0.6544]], "relaxed_in": "r²SCAN+D4", "starting_structure": "a measured one from the Crystallography Open Database"}, "values": {"bulk_modulus_in_GPa": 164, "shear_modulus_in_GPa": 97, "Young's_modulus_in_GPa": 243}, "notes_on_the_results": {"notes": ["Elastic constants in GPa (atoms relaxed under strains of about 1%): C₁₁ = 316, C₁₂ = 88.6, C₄₄ = 87.1.", "A polycrystal, by Hill's mean: bulk modulus 164 GPa, shear modulus 96.9 GPa, Young's modulus 243 GPa, Poisson's ratio 0.25.", "A scan of these strained cells with the program dftd4 found no sharp step in D4."]}, "run_times": {"this_calculation": ["Our DFT code, r²SCAN+D4 relaxation in a fixed cell for the elastic constants, 3 runs (80 atoms, 3×3×3 k-mesh, spin-polarised): from 32 s (2 steps) to 3.3 min (5 steps) on 16 vCPUs (AMD EPYC), summing to 5.9 min.", "dftd4, D4 dispersion coefficients under strain (80 atoms): 2 s on 4 vCPUs (AMD EPYC).", "Together these used 95 vCPU-minutes."]}}